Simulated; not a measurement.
{"formula": "Ti5Ag", "space_group": "Cmmm", "property": "plasma frequency and Fermi velocity", "method": {"name": "r²SCAN", "program": "The DFT code and BoltzTraP2 26.3.1", "known_error": "In our tests on 28 metals, its plasma frequencies missed the measured ones by 13% in the median and were mostly too high, most of all in the magnets Fe and FeSn, at 1.7 and 2.6 times the measured."}, "notes": ["BoltzTraP2 interpolated the bands from 457 irreducible k-points. The sums over the Fermi surface are at 300 K, without spin–orbit coupling. The plasma frequency is Drude's, unscreened. All electrons are taken to have one mean free path λ, which isn't calculated. Correlations that make electrons heavier are left out.", "These are the figures of the magnetic order that is given, and can change much with that order.", "The remaining notes are on the crystal's structure and ground state.", "r²SCAN can give a metal moments that are too large, or that the real one lacks, and can choose the wrong order."], "values": {"plasma_frequency_eV": 2.17, "rms_fermi_velocity_1e5_m_per_s": 2.14, "resistivity_times_mean_free_path_1e-16_ohm_m2": 24.0, "lowest_plasma_frequency_eV": 1.82, "highest_plasma_frequency_eV": 2.41, "resistivity_times_mean_free_path_along_best_axis_1e-16_ohm_m2": 20.7, "resistivity_times_mean_free_path_along_worst_axis_1e-16_ohm_m2": 32.4}, "structure": {"cell": {"a": 4.165, "b": 11.936, "c": 4.188}, "sites": [["Ti", "2a", 0, 0, 0], ["Ti", "4i", 0, 0.3263, 0], ["Ti", "4j", 0, 0.1693, 0.5], ["Ag", "2c", 0.5, 0, 0.5]], "relaxed_in": "r²SCAN", "starting_structure": "a calculated one from the Alexandria database"}, "ground_state": {"method": "r²SCAN", "program": "dft", "energy_above_hull_meV_per_atom": 64, "magnetic_order": "antiferromagnetic"}, "notes_on_the_results": {"notes": ["The plasma frequency is 2.41 eV along c, 2.25 along a and 1.82 along b, with a root mean square of 2.17. On their own k-mesh, these sums have 0.68 states per eV and atom at the Fermi level.", "The resistivity times λ is 20.7 × 10⁻¹⁶ Ω m² along c, 21.8 along a and 32.4 along b, with a harmonic mean of 24.0."]}, "run_times": {"this_property": ["r²SCAN single point with band energies, 5 runs (12 atoms, 576 k-points, spin-polarised): from 37 s (bands at 76 k-points) to 73 s (bands at 320 k-points) on 16 vCPUs (AMD EPYC), summing to 4.6 min.", "BoltzTraP2, band interpolation and Boltzmann transport, 3 runs (12 atoms, 20 bands): from 6 s (76 irreducible k-points) to 9 s (457 irreducible k-points) on 4 vCPUs (AMD EPYC), summing to 21 s.", "Together these used 75 vCPU-minutes."]}}